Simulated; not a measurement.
{"formula": "Na8As2Te", "space_group": "Immm", "property": "effective masses", "method": {"name": "r²SCAN+rVV10 without spin–orbit coupling or phonons, as the bare bands' conductivity masses, averaged over each edge's carriers at 300 K", "program": "The DFT code and BoltzTraP2 26.3.1", "known_error": "In our tests against HSE06 with spin–orbit coupling, r²SCAN's mean masses were 8% off for the electrons of 12 semiconductors and 13% off for the holes of nine, which were mostly too light."}, "notes": ["A carrier's mass is the harmonic mean over directions.", "The distance to the next band is the least at one k-point, among the states within 0.1 eV of the edge.", "Coordinates of k are in the reciprocal axes of the conventional cell.", "The remaining notes are on the crystal's structure and ground state.", "Without spin–orbit coupling, a narrow gap in r²SCAN+rVV10 of a compound of Sb, Te, Hg or Tl can be too wide as well as too narrow."], "structure": {"cell": {"a": 4.916, "b": 7.331, "c": 14.881}, "sites": [["Na", "4g", 0, 0.2998, 0], ["Na", "4i", 0, 0, 0.1706], ["Na", "8l", 0, 0.2241, 0.3378], ["As", "4j", 0.5, 0, 0.3199], ["Te", "2b", 0, 0.5, 0.5]], "relaxed_in": "r²SCAN+rVV10", "starting_structure": "a calculated one from the Alexandria database"}, "values": {"electron_mass_mₑ": 0.14, "electron_masses_by_direction_mₑ": {"along b": 0.13, "along a": 0.14, "along c": 0.15}, "electron_density_of_states_mass_mₑ": 0.13, "effective_density_of_conduction_states_at_300_K_per_cm3": 1.2e+18, "conduction_bottom_at": "Γ", "distance_to_the_next_conduction_band_eV": 1.55, "hole_mass_mₑ": 0.81, "hole_masses_by_direction_mₑ": {"along a": 0.32, "along b": 2.2, "along c": 9.7}, "hole_density_of_states_mass_mₑ": 1.6, "effective_density_of_valence_states_at_300_K_per_cm3": 5.2e+19, "valence_top_at": "zone-boundary point k = (0, 0, 1)", "distance_to_the_next_valence_band_eV": 0.17}, "ground_state": {"method": "r²SCAN+rVV10", "program": "dft", "energy_above_hull_meV_per_atom": 19, "magnetic_order": "none"}, "run_times": {"this_property": ["r²SCAN+rVV10 single point with band energies, 6 runs (11 atoms, 120 k-points): from 4 s (bands at 42 k-points) to 18 s (bands at 320 k-points) on 16 vCPUs, summing to 61 s.", "BoltzTraP2, band interpolation and Boltzmann transport (11 atoms, 4 bands, 623 irreducible k-points): 16 s on 4 vCPUs (AMD EPYC).", "Together these used 17 vCPU-minutes."]}}